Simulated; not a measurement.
{"formula": "HgCdTe2", "space_group": "P3m1", "property": "point defect", "of": {"defect": "Te vacancy", "site": ["Te", "1b", "1/3", "2/3", 0.8731]}, "method": {"name": "r²SCAN+rVV10 supercell at one k-point, searched from several starting structures in PBEsol, corrected for its size, and set against HSE06's band edges", "program": "VASP 6.6.1, with our DFT code for the band edges and the permittivity, and pydefect 0.10.1 for the correction", "known_error": "Seven anion vacancies' levels were 0.6 eV from measured ones on average; formation energies were 0.5 eV off for Schottky and Frenkel pairs, nearly all in halides, and a like calculation of neutral oxygen vacancies was 0.8 eV off."}, "notes": ["Only the nearest neighbours are listed, so longer bonds may be left out.", "The remaining notes are on the crystal's structure and ground state.", "With spin–orbit coupling a gap in r²SCAN+rVV10 is usually too narrow, so it needn't be nearer the real one than the gap without."], "caution": "Some of these results are doubtful; see the notes after them.", "values": {"host_band_gap_eV": 0.61, "stable_charges": [2, 0], "further_charges_may_be_stable": true, "transition_levels": [{"charges": "+2/0", "above_valence_band_eV": 0.29, "below_conduction_band_eV": 0.32}], "formation_energy_with_fermi_level_at_valence_band_top_eV": {"+2": 0.68, "0": 1.27}, "formation_energy_with_fermi_level_in_mid_gap_eV": 1.27, "growth_for_these_energies": {"favours_the_defect": "most", "chemical_potentials_from_elements_at_0_K_eV": {"Te": -0.32}, "in_equilibrium_with": ["the phases into which the crystal would decompose, in its place", "elemental Hg", "solid HgTe from the Materials Project"]}, "opposite_growth": {"chemical_potentials_from_elements_at_0_K_eV": {"Te": 0.0}, "in_equilibrium_with": ["the phases into which the crystal would decompose, in its place", "elemental Te"], "adds_to_formation_energy_eV": 0.32}}, "structure": {"cell": {"a": 4.606, "c": 7.556}, "sites": [["Hg", "1a", 0, 0, 0], ["Cd", "1b", "1/3", "2/3", 0.4985], ["Te", "1a", 0, 0, 0.3747], ["Te", "1b", "1/3", "2/3", 0.8731]], "relaxed_in": "r²SCAN+rVV10", "starting_structure": "a calculated one from the Open Quantum Materials Database"}, "ground_state": {"method": "r²SCAN+rVV10", "program": "our DFT code", "energy_above_hull_meV_per_atom": 9, "magnetic_order": "none"}, "notes_on_the_results": {"notes": ["Charges from +2 to 0 were calculated, in a supercell of 48 atoms whose images lie 11.9 Å apart. There, at one mean-value k-point, away from Γ, VASP relaxed nine defect structures with PBEsol, and then, with r²SCAN+rVV10, the best at each charge that the defect held. A relaxation stops, often at its first step in the second functional, once it is predicted to gain under 4 meV more in the first or 8 meV in the second, and that gain is counted. One that runs out of steps may have up to 50 meV left. The size correction (after Kumagai and Oba) uses a static permittivity of 14.0 to 14.4 by axis, from our DFT code's perturbation theory with r²SCAN. That functional gives this crystal a direct gap of only 0.24 eV, so the permittivity is a rough one, from a coarse k-mesh that avoids the points of high symmetry. Of two sites it is on the one that is lowest at a charge of +2, by 0.34 eV in PBEsol. Its other charges were started only there, and on another site its levels may differ.", "Aligned by the mean electrostatic potential, HSE06's valence-band top lies 0.20 eV below r²SCAN+rVV10's, and its conduction-band bottom 0.21 eV above r²SCAN+rVV10's, whose gap is 0.20 eV with the supercell's settings. Spin–orbit coupling is left out, and may narrow that gap by up to a few tenths of an eV. Unless it is said below, a deep level stays put while those edges move, so its depth changes by that edge's shift.", "The level (+2/0) takes more than one electron at once (negative U), and there the charge +1 lies 0.30 eV higher by a hydrogen-like estimate.", "At a charge of +2, its 3 nearest Hg (at first 2.83 Å away) move about 0.7 Å outwards, and its nearest Cd (at first 2.83 Å away) moves about 0.7 Å outwards. At a charge of 0, one Hg atom nearby moves 2.0 Å towards the site, and then has 1 Cd at 2.89 Å and 2 Te at 3.48 Å.", "These energies put the crystal 9 meV per atom above its competing phases of other formulas, which is within the functional's error, so it is taken as level with them, which narrows the chemical potentials' range or fixes them.", "No run was made at a negative charge, since the search stops where PBEsol shows no level of the defect's own for more electrons, so such a state isn't ruled out. That near the valence-band top, and at so high a charge, (+2/0) may not lie in the gap at all, given the error of the correction for the cell's size.", "Another form of this crystal is 5 meV per atom lower, so this one may be unstable to a distortion that this supercell can't hold.", "The remaining notes are on the crystal's structure and ground state.", "In r²SCAN+rVV10, a gap as narrow as this crystal's is often half the real one, or less."]}, "run_times": {"this_property": ["Our DFT code, r²SCAN single point, 2 runs (4 atoms): 4 s (75 k-points) and 8 s (320 k-points) on 4 vCPUs (AMD EPYC).", "Our DFT code, r²SCAN single point with band energies, 4 runs (4 atoms, 196 k-points): from 7 s (bands at 7 k-points) to 11 s (bands at 117 k-points) on 4 vCPUs (AMD EPYC), summing to 35 s.", "Our DFT code, HSE06 single point (4 atoms, 144 k-points): 26 s on 16 vCPUs (AMD EPYC).", "Our DFT code, HSE06 single point with band energies (4 atoms, 144 k-points, bands at 4 k-points): 45 s on 16 vCPUs (AMD EPYC).", "Our DFT code, r²SCAN DFPT permittivity and Born charges with their ground state (4 atoms, 75 k-points): 2.5 min on 4 vCPUs (AMD EPYC).", "Our DFT code, r²SCAN DFPT Γ-point phonons with their ground state (4 atoms, 75 k-points): 6.7 min on 4 vCPUs (AMD EPYC).", "pydefect, finite-size charge corrections, 8 runs: 2 to 3 s each on 4 vCPUs, summing to 20 s.", "Its runs, timed or not, include those on the perfect crystal, and any on an element, but not those behind its hull of competing phases."]}}